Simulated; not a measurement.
{"formula": "Rb2AuHCl6", "space_group": "I4/mmm", "property": "spin–orbit splittings at the band edges", "method": {"name": "r²SCAN with spin–orbit coupling", "program": "dft", "known_error": "In our tests on 11 semiconductors with no atom heavier than tellurium, r²SCAN's split-off energies were typically 5% under the measured ones (in Carrier and Wei, arXiv:cond-mat/0403409), while its gaps are usually too narrow, and its spin splittings have had only one test against measurement (Sakano et al., arXiv:1205.3005)."}, "notes": ["The bands, and so the gap, were made self-consistent with spin–orbit coupling, with no atom moved.", "The crystal has an inversion, which with time reversal keeps every level twofold, so no band's spins are split.", "Coordinates of k are in the reciprocal axes of the conventional cell.", "The remaining notes are on the crystal's structure and ground state.", "In our tests on compounds of Rh, Ir, Pd, Pt or Au with oxygen or a halogen, the gap in r²SCAN+rVV10 was typically 30 to 50% narrower than HSE06's, which may itself be too wide."], "values": {"r²SCAN_gap_without_the_coupling_eV": 1.79, "r²SCAN_gap_with_the_coupling_eV": 1.79, "valence_top_at": "zone-boundary point k = (0.5, 0, 0.5)", "conduction_bottom_at": "zone-boundary point k = (0.5, 0.5, 0.5)", "valence_spin_splitting_meV": 0, "valence_spin_splitting_coefficient_α_eV_Å": 0, "conduction_spin_splitting_meV": 0, "conduction_spin_splitting_coefficient_α_eV_Å": 0}, "structure": {"cell": {"a": 7.421, "c": 9.385}, "sites": [["Rb", "4d", 0, 0.5, 0.25], ["Au", "2a", 0, 0, 0], ["H", "2b", 0, 0, 0.5], ["Cl", "4e", 0, 0, 0.3334], ["Cl", "8h", 0.2192, 0.2192, 0]], "relaxed_in": "r²SCAN+rVV10", "starting_structure": "a calculated one from the Alexandria database"}, "ground_state": {"method": "r²SCAN+rVV10", "program": "dft", "energy_above_hull_meV_per_atom": 6, "magnetic_order": "none"}, "notes_on_the_results": {"notes": ["Without the coupling, neither edge is a threefold level that lies clear of the other bands, so no split-off energy is given."]}, "run_times": {"this_property": ["r²SCAN single point, 2 runs (10 atoms): 9 s (45 k-points) and 17 s (144 k-points) on 4 vCPUs (Intel Xeon).", "r²SCAN single point with band energies, 2 runs (10 atoms, 45 k-points): 15 s (bands at 38 k-points) and 18 s (bands at 43 k-points) on 4 vCPUs (Intel Xeon).", "r²SCAN+SOC single point with band energies (10 atoms, 45 k-points, with a search for the band edges over many further k-points): 9 s on 16 vCPUs (Intel Xeon).", "Together these used 6.3 vCPU-minutes."]}}